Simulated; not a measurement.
{"material": "Zr₃In on AlGaN₂(10-10)", "family": "contacts to nitride semiconductors", "design": {"semiconductor": "AlGaN2", "face": "(10-10)", "contact": "Zr3In"}, "name": "Zr₃In on AlGaN₂(10-10)", "semiconductor": "AlGaN2", "semiconductor_face": "(10-10)", "contact": "Zr3In", "contact_structure": "relaxed from COD 1539279", "contact_space_group": "Pm-3m", "spin": "none, so any magnetic order is left out", "terminating_element": null, "segregated_element": null, "method": "Periodic cells of alternating semiconductor and contact, each with two interfaces and its own orientation of the contact, which takes the strain. The learned potential PET-MAD chose each cell's endings and arrangement. Our DFT code then relaxed all but the semiconductor's middle in r²SCAN (PAW, 480 eV). A barrier joins r²SCAN's Fermi level to the bulk's HSE06 band edges through the electrostatic potential in that middle, with spin–orbit coupling in the valence edge. It is the named face's, and the interface energy is the mean of that face's and the opposite one's. The interface energy is against the bulk semiconductor and the strained contact, whose strain energy is the learned potential's, at the chemical potentials given, which are in the middle of any range that is left free, and against the pure element for any added atoms. That with no reservoir has each cell at the potentials that favour it least, of those that the two crystals allow with the difference between the two mixed elements held as given. A relaxation has settled once its forces are under 0.12 eV/Å and the next step promises under 0.03 eV, or once they are under 0.35 eV/Å and two steps have gained under 0.03 eV.", "check_against_measurements": {"summary": "This method failed its comparison with measurements on such contacts. Against published electron barriers of 13 contacts on GaN and AlN, it was 1.16 eV off (root mean square), though studies of n-type and p-type layers differ by more than that among themselves. Within one study, the difference between two contacts was 1.00 eV off, which is worse than the 0.42 eV of predicting none. AlGaN₂, BN, most compounds and interface energies are unchecked. That comparison came before the search was made to favour stoichiometric faces, and a rerun of most of its cases was still worse than predicting none. The calculated gaps of GaN and AlN are 3.15 and 5.61 eV, against a measured 3.43 (Liu et al., MRS Proceedings) and 6.02 (Physical Review B 82, 075208, 2010). So these values are this method's, and aren't known to be a real contact's.", "properties": {}}, "notes": ["this face is nonpolar, but the ordered crystal's two sides differ, so the barrier is one side's, and is rough, as the potential's slope in the semiconductor's middle is followed in a straight line to the face", "every interface is clean and at 0 K; the search lets the outer 3 to 4 Å of each crystal mix, which for a reactive metal can take up most or all of the contact, as that may be only 11 Å thick", "the search is short and can miss the lowest arrangement, and the barriers have no image lowering or band bending", "the k-mesh is shifted to leave out the zone's centre, so states at a band's very edge aren't sampled; a negative barrier means that the Fermi level lies in the band, and its size is rough", "VASP supplied the band edges' small steps from the k-mesh to the true extrema, and the spin–orbit shift", "the two mixed elements' chemical potentials differ as the energies of formation of AlN and GaN do, or as nearly as the contact allows", "in choosing the cells, any more or less N than a stoichiometric face has was priced at whichever end of the semiconductor's range of chemical potentials favours it least", "AlGaN₂ is an ordered crystal, which stands for the alloy with equal parts"], "caution": "Some of these results are doubtful; see the notes after them.", "electron_barrier_eV": 1.46, "hole_barrier_eV": 2.72, "hse06_band_gap_eV": 4.18, "interface_energy_J_per_m2": -0.83, "interface_energy_with_no_reservoir_J_per_m2": -0.49, "values_are": "means over the cells", "cells_without_a_result": 0, "barrier_standard_error_eV": 0.22, "barrier_standard_error_is": "from these cells' scatter", "chemical_potentials_against_the_elements_eV": {"Al": -2.6, "Ga": -0.65, "N": -0.65, "Zr": -0.2, "In": -0.61}, "cells": [{"contact_face": "(111)", "contact_strains_percent": [-0.4, -6.8], "area_angstrom2": 32.1, "formula": "Al18Ga20In5N38Zr18", "electron_barrier_eV": 1.24, "hole_barrier_eV": 2.94, "interface_energy_J_per_m2": -0.68, "rough_electron_barrier_at_the_opposite_face_eV": 1.27, "k_mesh": [6, 6, 1], "largest_force_eV_per_angstrom": 0.087, "relaxation_settled": true, "thickest_mixed_layer_angstrom": 2.5, "contact_atoms": 23, "contact_atoms_over_3.6_angstrom_from_the_semiconductors": 9, "structure_from_the_learned_potential": {"lattice_angstrom": [[3.145, 5.098, 0.0], [-3.145, 5.098, 0.0], [-2.768, -0.194, 41.905]], "species": ["Zr", "Zr", "Zr", "In", "Ga", "Ga", "Zr", "Zr", "N", "N", "Zr", "N", "N", "Al", "Al", "Ga", "N", "N", "Ga", "N", "Al", "Al", "N", "N", "N", "Ga", "Ga", "Al", "N", "Al", "N", "Ga", "N", "Ga", "N", "Al", "N", "Al", "N", "Ga", "N", "Ga", "N", "Al", "N", "Al", "N", "Ga", "N", "Ga", "N", "Al", "N", "Al", "N", "Ga", "N", "Ga", "N", "Al", "N", "Al", "N", "Ga", "N", "Ga", "N", "Al", "Al", "N", "N", "Ga", "Ga", "N", "N", "N", "Al", "Al", "N", "N", "N", "Ga", "Zr", "Zr", "Zr", "In", "Ga", "In", "Zr", "Zr", "Zr", "In", "Zr", "Zr", "Zr", "In", "Zr", "Zr", "Zr"], "cartesian_positions_angstrom": [[1.53, 7.695, -17.844], [-1.468, 7.728, -17.479], [0.025, 0.147, -17.335], [0.013, 5.124, -17.26], [-0.238, 2.673, -15.451], [0.456, 8.259, -15.375], [-1.588, 5.967, -14.294], [1.623, 4.579, -14.325], [0.167, 5.662, -13.173], [-0.14, 0.59, -13.113], [1.573, 7.388, -12.918], [0.097, 8.243, -11.43], [-0.103, 3.15, -11.432], [-0.016, 5.035, -11.361], [0.022, 10.131, -11.337], [-1.575, 7.619, -10.588], [1.57, 5.646, -10.464], [-1.566, 5.657, -10.47], [1.572, 7.627, -10.256], [1.572, 3.175, -8.709], [1.571, 5.066, -8.621], [-1.569, 5.131, -8.615], [-1.573, 3.236, -8.545], [-0.007, 0.578, -7.73], [0.008, 5.676, -7.726], [0.026, 2.54, -7.705], [-0.026, 7.638, -7.705], [0.002, 5.106, -5.892], [0.007, 3.212, -5.909], [-0.001, 0.008, -5.893], [-0.008, 8.31, -5.908], [-1.573, 2.55, -4.994], [1.573, 5.681, -4.994], [1.573, 2.55, -4.994], [-1.573, 5.681, -4.994], [1.573, 5.109, -3.178], [1.573, 3.217, -3.178], [-1.573, 5.109, -3.178], [-1.573, 3.217, -3.178], [0.0, 2.55, -2.27], [0.0, 0.584, -2.27], [0.0, 7.647, -2.27], [0.0, 5.681, -2.27], [0.0, 0.012, -0.454], [0.0, 8.314, -0.454], [0.0, 5.109, -0.454], [0.0, 3.217, -0.454], [1.573, 2.55, 0.454], [-1.573, 5.681, 0.454], [-1.573, 2.55, 0.454], [1.573, 5.681, 0.454], [-1.573, 5.109, 2.27], [-1.573, 3.217, 2.27], [1.573, 5.109, 2.27], [1.573, 3.217, 2.27], [0.0, 7.647, 3.178], [0.0, 5.681, 3.178], [0.0, 2.55, 3.178], [0.0, 0.584, 3.178], [0.0, 5.109, 4.994], [0.0, 3.217, 4.994], [0.0, 0.012, 4.994], [0.0, 8.314, 4.994], [-1.574, 2.554, 5.888], [1.573, 5.688, 5.912], [1.573, 2.547, 5.878], [-1.572, 5.681, 5.917], [1.577, 5.107, 7.703], [-1.568, 5.104, 7.716], [1.57, 3.214, 7.707], [-1.58, 3.214, 7.737], [0.007, 2.543, 8.59], [-0.021, 7.641, 8.598], [0.002, 0.584, 8.638], [0.01, 5.684, 8.642], [0.054, 3.22, 10.417], [3.123, 5.142, 10.44], [0.061, 5.123, 10.439], [-0.117, 8.334, 10.447], [-1.545, 5.56, 11.368], [1.599, 5.724, 11.406], [-1.616, 7.623, 11.491], [-1.614, 2.747, 11.559], [-1.34, 5.476, 13.554], [1.791, 5.303, 13.595], [0.173, 2.868, 14.014], [0.373, 7.916, 14.112], [-2.792, 4.59, 16.368], [-1.237, 7.146, 16.435], [1.882, 7.063, 16.504], [0.319, 4.607, 16.513], [0.337, 6.325, 19.12], [1.942, 3.795, 19.045], [0.34, 1.229, 19.102], [-1.242, 3.779, 19.053], [0.345, 3.072, 21.641], [-1.25, 5.575, 21.78], [0.379, 8.126, 21.665], [1.973, 5.592, 21.879]]}, "structure_relaxed_in_r2scan": {"lattice_angstrom": [[3.145, 5.098, 0.0], [-3.145, 5.098, 0.0], [-2.853, -0.032, 41.821]], "species": ["Zr", "Zr", "Zr", "In", "Ga", "Ga", "Zr", "Zr", "N", "N", "Zr", "N", "N", "Al", "Al", "Ga", "N", "N", "Ga", "N", "Al", "Al", "N", "N", "N", "Ga", "Ga", "Al", "N", "Al", "N", "Ga", "N", "Ga", "N", "Al", "N", "Al", "N", "Ga", "N", "Ga", "N", "Al", "N", "Al", "N", "Ga", "N", "Ga", "N", "Al", "N", "Al", "N", "Ga", "N", "Ga", "N", "Al", "N", "Al", "N", "Ga", "N", "Ga", "N", "Al", "Al", "N", "N", "Ga", "Ga", "N", "N", "N", "Al", "Al", "N", "N", "N", "Ga", "Zr", "Zr", "Zr", "In", "Ga", "In", "Zr", "Zr", "Zr", "In", "Zr", "Zr", "Zr", "In", "Zr", "Zr", "Zr"], "cartesian_positions_angstrom": [[1.534, 7.556, -17.822], [-1.466, 7.625, -17.487], [0.049, -0.007, -17.371], [0.01, 5.029, -17.218], [-0.24, 2.684, -15.455], [0.436, 8.223, -15.374], [-1.581, 5.984, -14.307], [1.624, 4.541, -14.317], [0.162, 5.694, -13.161], [-0.135, 0.612, -13.109], [1.57, 7.378, -12.967], [0.098, 8.276, -11.4], [-0.103, 3.182, -11.404], [-0.017, 5.062, -11.36], [0.02, 10.158, -11.338], [-1.576, 7.646, -10.594], [1.57, 5.67, -10.446], [-1.568, 5.687, -10.459], [1.572, 7.658, -10.275], [1.572, 3.191, -8.69], [1.57, 5.083, -8.631], [-1.57, 5.143, -8.626], [-1.573, 3.248, -8.536], [-0.007, 0.589, -7.722], [0.007, 5.688, -7.719], [0.024, 2.551, -7.711], [-0.025, 7.65, -7.711], [0.001, 5.108, -5.901], [0.007, 3.214, -5.899], [-0.001, 0.011, -5.902], [-0.007, 8.312, -5.899], [-1.573, 2.55, -4.994], [1.573, 5.681, -4.994], [1.573, 2.55, -4.994], [-1.573, 5.681, -4.994], [1.573, 5.109, -3.178], [1.573, 3.217, -3.178], [-1.573, 5.109, -3.178], [-1.573, 3.217, -3.178], [0.0, 2.55, -2.27], [0.0, 0.584, -2.27], [0.0, 7.647, -2.27], [0.0, 5.681, -2.27], [0.0, 0.012, -0.454], [0.0, 8.314, -0.454], [0.0, 5.109, -0.454], [0.0, 3.217, -0.454], [1.573, 2.55, 0.454], [-1.573, 5.681, 0.454], [-1.573, 2.55, 0.454], [1.573, 5.681, 0.454], [-1.573, 5.109, 2.27], [-1.573, 3.217, 2.27], [1.573, 5.109, 2.27], [1.573, 3.217, 2.27], [0.0, 7.647, 3.178], [0.0, 5.681, 3.178], [0.0, 2.55, 3.178], [0.0, 0.584, 3.178], [0.0, 5.109, 4.994], [0.0, 3.217, 4.994], [0.0, 0.012, 4.994], [0.0, 8.314, 4.994], [-1.573, 2.551, 5.903], [1.574, 5.685, 5.901], [1.574, 2.542, 5.89], [-1.57, 5.677, 5.907], [1.586, 5.096, 7.709], [-1.559, 5.094, 7.724], [1.582, 3.202, 7.7], [-1.567, 3.201, 7.734], [0.022, 2.53, 8.615], [-0.008, 7.626, 8.62], [0.012, 0.572, 8.622], [0.02, 5.67, 8.626], [0.096, 3.203, 10.416], [3.137, 5.112, 10.44], [0.082, 5.1, 10.444], [-0.091, 8.308, 10.434], [-1.531, 5.536, 11.333], [1.618, 5.722, 11.364], [-1.582, 7.597, 11.517], [-1.583, 2.752, 11.59], [-1.421, 5.434, 13.535], [1.72, 5.322, 13.524], [0.163, 2.857, 14.017], [0.224, 7.886, 14.042], [-2.899, 4.721, 16.318], [-1.294, 7.247, 16.49], [1.754, 7.206, 16.484], [0.237, 4.71, 16.539], [0.253, 6.464, 19.102], [1.87, 3.948, 19.039], [0.257, 1.414, 19.053], [-1.351, 3.937, 18.991], [0.221, 3.236, 21.628], [-1.393, 5.725, 21.701], [0.241, 8.29, 21.59], [1.826, 5.759, 21.834]]}}, {"contact_face": "(111)", "contact_strains_percent": [-0.4, -6.8], "area_angstrom2": 32.1, "formula": "Al18Ga19In5N39Zr19", "electron_barrier_eV": 1.68, "hole_barrier_eV": 2.5, "interface_energy_J_per_m2": -0.97, "rough_electron_barrier_at_the_opposite_face_eV": 0.33, "k_mesh": [6, 6, 1], "largest_force_eV_per_angstrom": 0.112, "relaxation_settled": true, "thickest_mixed_layer_angstrom": 2.3, "contact_atoms": 24, "contact_atoms_over_3.6_angstrom_from_the_semiconductors": 12, "structure_from_the_learned_potential": {"lattice_angstrom": [[3.145, 5.098, 0.0], [-3.145, 5.098, 0.0], [0.06, -4.639, 42.311]], "species": ["Zr", "In", "Zr", "Zr", "Ga", "Ga", "Zr", "Zr", "N", "N", "Zr", "N", "N", "Al", "Al", "Ga", "N", "N", "Ga", "N", "Al", "N", "Al", "N", "N", "Ga", "Ga", "Al", "N", "Al", "N", "Ga", "N", "Ga", "N", "Al", "N", "Al", "N", "Ga", "N", "Ga", "N", "Al", "N", "Al", "N", "Ga", "N", "Ga", "N", "Al", "N", "Al", "N", "Ga", "N", "Ga", "N", "Al", "N", "Al", "N", "Ga", "N", "Ga", "N", "Al", "Al", "N", "N", "N", "Ga", "N", "Ga", "Al", "N", "Al", "N", "N", "N", "Ga", "Zr", "N", "Zr", "Zr", "In", "Zr", "Zr", "Zr", "In", "Zr", "In", "Zr", "Zr", "Zr", "In", "Zr", "Zr", "Zr"], "cartesian_positions_angstrom": [[-1.518, 2.655, -17.746], [0.051, 5.207, -17.379], [-1.522, 7.714, -17.474], [-3.099, 5.228, -17.394], [-0.128, 2.769, -15.375], [0.326, 8.217, -15.336], [-1.544, 5.593, -14.345], [1.687, 3.928, -13.431], [0.206, 5.513, -13.129], [-0.076, 0.471, -13.07], [1.61, 7.156, -13.074], [0.002, 8.272, -11.529], [-0.036, 3.153, -11.506], [-0.034, 5.044, -11.305], [-3.08, 5.069, -11.262], [-1.579, 7.616, -10.524], [1.575, 5.666, -10.451], [-1.548, 5.657, -10.407], [1.564, 7.653, -10.366], [1.571, 3.194, -8.7], [1.573, 5.085, -8.603], [-1.579, 3.223, -8.618], [-1.565, 5.113, -8.575], [-0.004, 0.579, -7.723], [0.01, 5.677, -7.716], [0.013, 2.542, -7.716], [-0.017, 7.64, -7.712], [0.003, 5.105, -5.882], [0.002, 3.212, -5.922], [-0.001, 0.008, -5.884], [-0.004, 8.311, -5.92], [-1.573, 2.55, -4.994], [1.573, 5.681, -4.994], [1.573, 2.55, -4.994], [-1.573, 5.681, -4.994], [1.573, 5.109, -3.178], [1.573, 3.217, -3.178], [-1.573, 5.109, -3.178], [-1.573, 3.217, -3.178], [0.0, 2.55, -2.27], [0.0, 0.584, -2.27], [0.0, 7.647, -2.27], [0.0, 5.681, -2.27], [0.0, 0.012, -0.454], [0.0, 8.314, -0.454], [0.0, 5.109, -0.454], [0.0, 3.217, -0.454], [1.573, 2.55, 0.454], [-1.573, 5.681, 0.454], [-1.573, 2.55, 0.454], [1.573, 5.681, 0.454], [-1.573, 5.109, 2.27], [-1.573, 3.217, 2.27], [1.573, 5.109, 2.27], [1.573, 3.217, 2.27], [0.0, 7.647, 3.178], [0.0, 5.681, 3.178], [0.0, 2.55, 3.178], [0.0, 0.584, 3.178], [0.0, 5.109, 4.994], [0.0, 3.217, 4.994], [0.0, 0.012, 4.994], [0.0, 8.314, 4.994], [-1.575, 2.548, 5.884], [1.572, 5.682, 5.913], [1.574, 2.554, 5.893], [-1.571, 5.688, 5.907], [-1.564, 5.108, 7.7], [1.575, 5.11, 7.714], [-1.582, 3.213, 7.713], [1.57, 3.218, 7.738], [0.014, 0.585, 8.621], [-0.016, 2.543, 8.593], [0.0, 5.687, 8.636], [0.002, 7.646, 8.618], [-3.086, 5.141, 10.419], [-0.104, 3.233, 10.418], [-0.018, 5.144, 10.444], [0.034, 8.335, 10.469], [1.617, 5.643, 11.299], [-1.556, 5.746, 11.373], [1.542, 7.621, 11.458], [1.49, 2.767, 11.632], [0.271, 4.013, 13.08], [1.678, 5.44, 13.506], [-1.386, 5.246, 13.516], [0.121, 7.878, 14.254], [0.16, 2.616, 14.544], [0.137, 5.974, 16.641], [-1.41, 3.411, 16.916], [0.151, 0.82, 16.862], [1.696, 3.423, 16.97], [0.126, 4.203, 19.516], [1.695, 6.741, 19.454], [-1.436, 6.739, 19.482], [0.137, 9.302, 19.54], [0.145, 7.489, 22.118], [-1.454, 4.956, 22.251], [1.702, 4.959, 22.145], [0.114, 2.392, 22.08]]}, "structure_relaxed_in_r2scan": {"lattice_angstrom": [[3.145, 5.098, 0.0], [-3.145, 5.098, 0.0], [-0.082, -4.887, 42.255]], "species": ["Zr", "In", "Zr", "Zr", "Ga", "Ga", "Zr", "Zr", "N", "N", "Zr", "N", "N", "Al", "Al", "Ga", "N", "N", "Ga", "N", "Al", "N", "Al", "N", "N", "Ga", "Ga", "Al", "N", "Al", "N", "Ga", "N", "Ga", "N", "Al", "N", "Al", "N", "Ga", "N", "Ga", "N", "Al", "N", "Al", "N", "Ga", "N", "Ga", "N", "Al", "N", "Al", "N", "Ga", "N", "Ga", "N", "Al", "N", "Al", "N", "Ga", "N", "Ga", "N", "Al", "Al", "N", "N", "N", "Ga", "N", "Ga", "Al", "N", "Al", "N", "N", "N", "Ga", "Zr", "N", "Zr", "Zr", "In", "Zr", "Zr", "Zr", "In", "Zr", "In", "Zr", "Zr", "Zr", "In", "Zr", "Zr", "Zr"], "cartesian_positions_angstrom": [[-1.517, 2.708, -17.821], [0.032, 5.279, -17.376], [-1.535, 7.786, -17.518], [-3.121, 5.3, -17.226], [-0.112, 2.788, -15.399], [0.368, 8.202, -15.384], [-1.471, 5.636, -14.376], [1.779, 3.98, -13.536], [0.276, 5.545, -13.131], [0.019, 0.492, -13.06], [1.698, 7.172, -13.109], [-0.018, 8.285, -11.5], [-0.069, 3.155, -11.461], [-0.008, 5.049, -11.334], [-3.082, 5.074, -11.263], [-1.596, 7.618, -10.546], [1.579, 5.671, -10.422], [-1.537, 5.663, -10.407], [1.533, 7.655, -10.383], [1.565, 3.19, -8.685], [1.57, 5.086, -8.612], [-1.588, 3.219, -8.607], [-1.564, 5.114, -8.593], [-0.003, 0.579, -7.714], [0.007, 5.677, -7.705], [0.005, 2.54, -7.727], [-0.023, 7.639, -7.718], [0.002, 5.104, -5.889], [0.002, 3.209, -5.916], [-0.001, 0.008, -5.892], [-0.004, 8.309, -5.912], [-1.573, 2.55, -4.994], [1.573, 5.681, -4.994], [1.573, 2.55, -4.994], [-1.573, 5.681, -4.994], [1.573, 5.109, -3.178], [1.573, 3.217, -3.178], [-1.573, 5.109, -3.178], [-1.573, 3.217, -3.178], [0.0, 2.55, -2.27], [0.0, 0.584, -2.27], [0.0, 7.647, -2.27], [0.0, 5.681, -2.27], [0.0, 0.012, -0.454], [0.0, 8.314, -0.454], [0.0, 5.109, -0.454], [0.0, 3.217, -0.454], [1.573, 2.55, 0.454], [-1.573, 5.681, 0.454], [-1.573, 2.55, 0.454], [1.573, 5.681, 0.454], [-1.573, 5.109, 2.27], [-1.573, 3.217, 2.27], [1.573, 5.109, 2.27], [1.573, 3.217, 2.27], [0.0, 7.647, 3.178], [0.0, 5.681, 3.178], [0.0, 2.55, 3.178], [0.0, 0.584, 3.178], [0.0, 5.109, 4.994], [0.0, 3.217, 4.994], [0.0, 0.012, 4.994], [0.0, 8.314, 4.994], [-1.574, 2.55, 5.899], [1.573, 5.686, 5.898], [1.576, 2.56, 5.912], [-1.569, 5.695, 5.889], [-1.556, 5.125, 7.703], [1.582, 5.127, 7.725], [-1.571, 3.23, 7.699], [1.584, 3.233, 7.732], [0.024, 0.61, 8.597], [-0.005, 2.565, 8.609], [0.007, 5.714, 8.619], [0.019, 7.672, 8.648], [-3.061, 5.174, 10.417], [-0.098, 3.271, 10.395], [-0.027, 5.179, 10.453], [0.086, 8.368, 10.464], [1.631, 5.629, 11.266], [-1.557, 5.843, 11.343], [1.582, 7.613, 11.478], [1.497, 2.899, 11.641], [0.238, 4.158, 13.016], [1.636, 5.549, 13.543], [-1.469, 5.364, 13.465], [0.04, 8.008, 14.326], [0.073, 2.808, 14.52], [0.096, 5.818, 16.517], [-1.475, 3.299, 16.967], [0.09, 0.71, 16.643], [1.632, 3.317, 17.053], [0.034, 4.138, 19.522], [1.606, 6.664, 19.303], [-1.541, 6.663, 19.35], [0.041, 9.258, 19.629], [0.065, 7.288, 22.033], [-1.501, 4.739, 22.291], [1.633, 4.774, 22.181], [0.048, 2.153, 21.899]]}}], "notes_on_the_results": {"notes": ["in cell 2 one or more of the contact's atoms have at least four N neighbours, as in their nitride, which the mixed layer's thickness can miss; the barrier is that of this reacted interface", "in all of its cells the two crystals have mixed, so the interface isn't abrupt: the barrier there is that of the mixed layer found, and not of the contact's own crystal and face, and the interface energy includes the heat of that reaction, as far as this thin cell and short search let it go", "the search could add or remove atoms at the chemical potentials given, as if from a reservoir, and the interface energy includes what that gained; had the two crystals been their only source, with pure elements left over or the alloy's proportions shifted, the same cells would give −0.49 J/m², or less if those elements reacted in turn"]}, "run_times": ["structure search with the learned potential PET-MAD, 2 runs (99 to 100 atoms): 430 to 442 s each on 16 vCPUs (AMD EPYC).", "r²SCAN relaxation in our DFT code, 2 runs (99 to 100 atoms): 231 to 240 s each on 16 vCPUs (AMD EPYC).", "r²SCAN single point in our DFT code (99 atoms): 423 s on 16 vCPUs (AMD EPYC).", "r²SCAN single point in our DFT code (100 atoms): 105 s on 16 vCPUs (AMD EPYC)."]}